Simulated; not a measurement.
{"step": "W(C6H6)2* + O* → W(C6H6)* + cyclo[CH(O)CHCHCHCHCH]*", "abbreviations": {"C6H6": "benzene, C6H6"}, "face": "W(110)", "about": "Part of a network of reactions for the thermal atomic layer deposition of W on itself. The slab was cut from the crystal at rev-vdW-DF2's lattice (a = 3.172 Å), and is 6.7 Å thick, with its lowest 50% of atoms held. In rev-vdW-DF2's tests of this slab with Cl, CO and an adatom, a finer k-mesh than the energies' moved an energy of adsorption by up to 0.04 eV (2.1%), a wider cell (where the site was the same) by 0.010 eV (0.5%), and more held layers by 0.02 eV (0.8%), where the percentages are of those energies' mean size.", "method": "Plane-wave PAW DFT in our DFT code. rev-vdW-DF2 made the structures and vibrations, from starts that learned potentials proposed, and r²SCAN+rVV10, optB88-vdW and RPBE are single points on those structures. optB88-vdW is close kin to rev-vdW-DF2, so their agreement shows little, and RPBE has no dispersion, so it binds large fragments too weakly. A star marks what is adsorbed. Each fragment is alone in its cell on a clean face, where a film that grows is crowded and rough. Energies are electronic, with no zero-point energy unless they say so. The slab is W100, with its lowest 50 atoms held, in a cell of 1.78 nm² by 27.5 Å, with a dipole correction. Its k-mesh is 2×2 shifted for structures and 3×3 shifted for energies, which are extrapolated from a Gaussian smearing of 0.2 eV. Each energy had a search for lower electronic states. rev-vdW-DF2's also tested for a magnet, and the other methods have spin only where it found one. Wavenumbers are with the slab held still, so by the reduced mass the stretch of a bond to one of its atoms is too low, by up to about half where that atom is much the lighter. Reactants and products are each at their lowest found, and apart, from runs that aren't among those timed here. For a metal complex that any cycle doses, a whole silane, H2, O2, O3 and N2O, that is only among the forms in which it lands from the gas. Atoms count as bonded within 1.22 times the sum of their covalent radii plus 0.1 Å, and hollows of different stacking aren't told apart.", "search": "The learned potential PET-MAD began 64 scans, and refined the lowest. Another learned potential climbed from 32 copies of the lowest tops. DFT tried 4 of the lowest paths, and a lower one may exist. Moves between sites and conformers are taken to be faster than the step. One calculator jumped between all these structures, which is the likely cause of any warning on its trajectory's energy.", "known_errors": ["Against 15 barriers of small molecules on Ru, Rh, Ir and NiAl, derived from measurements (three are those of functionals that match molecular beams, one of them RPBE), the mean absolute error was 0.41 eV (46% of the mean size) in rev-vdW-DF2, 0.50 (55%) in r²SCAN+rVV10, 0.35 (39%) in optB88-vdW and 0.16 (18%) in RPBE. On average rev-vdW-DF2 put the 7 from the gas 0.56 eV (77%) too low, the 5 splittings on the surface 0.29 eV (31%) too low and the 3 recombinations 0.28 eV (22%) too high. In rev-vdW-DF2, 29 differences between them of over 0.2 eV (0.87 on average) were 58% off, and 86% had the right sign. So rev-vdW-DF2 missed our pass mark (0.2 eV and 25%, with differences under 50% off and 85% right in sign). RPBE met it. Trends between faces are barely tested. No measured case had a halogen, a precursor or a large ligand, or was on Mo or a silicide.", "In all 26 whole reactions that were checked against tabulated enthalpies (of metal halides, carbonyls and RuO₄), all four methods put the way from the gaseous precursor to the film too far uphill, by a mean 1.6 to 1.9 eV a molecule (47% to 57% of the mean size). Their spread doesn't show this error, and how it's shared among the steps is unknown.", "A random 162 steps were searched again on PET-MAD alone, about three times as hard and from another seed. In rev-vdW-DF2 its top was over 0.1 eV lower (about 14% of a typical barrier) in 24, and that much higher in 11. Only 10 of the lower ones were converged saddles that lead to the products, and those were at most 0.5 eV lower.", "As a test of the program alone, VASP made r²SCAN+rVV10 single points on the same structures for 1099 steps of smaller fragments without spin. Its barriers differed from our DFT code's by a mean 0.004 eV (0.6% of their mean size), and by at most 0.03."], "outcome": "On the lowest proposed path DFT couldn't converge this step's saddle, so the barrier is only an estimate, which may be too high or too low. The top is no stationary point: DFT relaxed it with its reacting coordinates held where PET-MAD's path was highest, and with springs on any other bond within the adsorbate that was about to part. Its distances from the slab were held too, as a first relaxation slid away from that point or was otherwise unsound. ", "reaction_energy_eV": {"rev-vdW-DF2": -2.5, "r²SCAN+rVV10": -2.86, "optB88-vdW": -2.31, "RPBE": -1.49, "signs": "agree"}, "in_rev-vdW-DF2": {"apart": {"W(C6H6)2*": "C to 1 W (×5); C to 3 W", "O*": "O to 3 W", "W(C6H6)*": "W to 4 W; C to 2 W (×2); C to 1 W (×3); C to 3 W", "cyclo[CH(O)CHCHCHCHCH]*": "O to 2 W; C to 1 W (×3); C to 2 W (×2)"}, "at_the_top": {"bonds_to_the_slab_Å": {"W1–W(s)": [2.48, 2.57, 2.82, 3.14], "C14–W(s)": [2.24, 2.45], "H15–W(s)": [2.12], "C16–W(s)": [2.24, 2.45], "C18–W(s)": [2.15], "C20–W(s)": [2.41, 2.55], "C24–W(s)": [2.49], "O26–W(s)": [1.97, 2.16, 2.21]}, "own_bonds_Å": {"W1–C2": 2.38, "W1–C4": 2.46, "C2–C4": 1.42, "W1–C6": 2.5, "C4–C6": 1.42, "W1–C8": 2.46, "C6–C8": 1.41, "W1–C10": 2.38, "C8–C10": 1.41, "W1–C12": 2.3, "C2–C12": 1.43, "C10–C12": 1.43, "C14–C16": 1.5, "C16–C18": 1.46, "C18–C20": 1.55, "C14–C24": 1.46, "C22–C24": 1.38}, "bader_charge_e": -1.93, "bader_charges_e": {"W1": 0.43, "C2": -0.12, "C4": -0.08, "C6": -0.1, "C8": -0.1, "C10": -0.12, "C12": -0.15, "C14": -0.35, "C16": -0.33, "C18": -0.24, "C20": -0.11, "C22": 0.02, "C24": -0.14, "O26": -1.08}, "work_function_eV": {"clean": 5.04, "with_it": 3.98}, "d_band_centre_of_the_bonded_atoms_when_clean_eV": 0.01, "largest_move_of_a_slab_atom_Å": 0.65, "wavenumbers_cm-1": "154i 67i 42 52 73 94 110 145 163 175 193 227 256 259 287 306 357 380 402 437 501 509 534 570 576 582 595 601 697 725 738 769 807 816 820 838 858 863 889 919 923 952 957 982 989 995 1003 1004 1044 1086 1116 1122 1137 1141 1156 1196 1228 1288 1316 1346 1362 1420 1427 1465 1470 1481 2547 2680 2903 2989 3088 3091 3098 3104 3109 3113 3119 3133"}}, "notes": ["W(C6H6)2* is taken as it lands from the gas, with no full bond from its W to the slab. A form with one may be much lower, and may be the one in which it lands on another face.", "Whatever has over nine atoms other than H is in a wider cell than the rest. Each energy is taken against its own cell's clean slab."], "notes_on_the_results": {"doubts": ["W(C6H6)* has a ring that lies on the slab, and holds its W by only one carbon, so it's well on the way to splitting."]}, "run_times": ["a search for a fragment's poses with the learned potential PET-MAD (125 atoms): 1,020 s on 16 vCPUs (AMD EPYC).", "a search for a step's saddles with the learned potential PET-MAD (126 atoms): 6,167 s on 16 vCPUs (AMD EPYC).", "rev-vdW-DF2 search for a saddle and its ends in our DFT code, with the learned potential PET-MAD choosing the steps (126 atoms): 6,586 s on 16 vCPUs (Intel Xeon).", "rev-vdW-DF2 relaxation of a slab in our DFT code (100 atoms): 89 s on 16 vCPUs (AMD EPYC).", "rev-vdW-DF2 single point on a slab in our DFT code, with a search for lower electronic states, 2 runs (100 atoms): 181 to 1,308 s each on 16 vCPUs (AMD EPYC, Intel Xeon).", "r²SCAN+rVV10 single point on a slab in our DFT code, with a search for lower electronic states, 2 runs (100 to 126 atoms): 511 to 1,417 s each on 16 vCPUs (AMD EPYC, Intel Xeon).", "optB88-vdW single point on a slab in our DFT code, with a search for lower electronic states, 2 runs (100 to 126 atoms): 221 to 369 s each on 16 vCPUs (Intel Xeon).", "RPBE single point on a slab in our DFT code, with a search for lower electronic states, 2 runs (100 to 126 atoms): 161 to 389 s each on 16 vCPUs (Intel Xeon).", "searches for saddles and their ends with a learned potential, and not DFT (126 atoms): 13 s on one shared H100.", "rev-vdW-DF2 relaxation of a held top in our DFT code, with the learned potential PET-MAD choosing the steps (126 atoms): 473 s on 16 vCPUs (Intel Xeon).", "a run of our DFT code that needed more memory (126 atoms): 1,119 s on 16 vCPUs (Intel Xeon).", "rev-vdW-DF2 single point on a slab in our DFT code, with a search for lower electronic states (126 atoms): 575 s on 32 vCPUs (Intel Xeon).", "rev-vdW-DF2 force constants of an adsorbate by finite differences in our DFT code, 5 runs (126 atoms): 1,724 to 2,984 s each on 16 vCPUs (Intel Xeon)."]}